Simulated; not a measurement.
{"formula": "CrNi6Al", "space_group": "P4/mmm", "property": "magnetic ground state among collinear orders", "method": {"name": "r²SCAN", "program": "dft", "known_error": "On metals of V to Ni other than oxides and halides in our tests, it told rightly whether a magnet has a net moment or is an antiferromagnet in 82 of 96, made strong magnets' net moments 14% too large on average, and gave moments to 13 of 22 that have no magnetic order. Its competing phases and elements may have used any of our builds. Put on one zero, their energies agreed within 0.13 meV per atom in nine of ten, but about one magnetic run in fifty ended in another state."}, "notes": ["The moments are spins alone, and a site's is that within a sphere whose radius is about 0.4 of its atom's shortest bond.", "A label such as Ni1 counts that element's sites, in the structure's order.", "The polarisation is averaged over about 0.1 eV.", "Moments that are too large can reverse the polarisation's sign, as they do in iron.", "r²SCAN puts the magnetic metals Cr, Fe and Co too low in energy beside many of their compounds, so one that has been made can seem unstable, most of all where that element is among its competing phases.", "In our tests r²SCAN made most magnetic metals' net moments too large, a few by over half. A weak moment can be several times too large, and even a large one may not be real."], "caution": "Some of these results are doubtful; see the notes after them.", "values": {"magnetic_order": "ferromagnetic", "kind_of_order_is_decided_in_this_method": true, "net_moment_μB_per_formula_unit": 1.38, "magnetisation_T": 0.18, "site_moments_μB": {"Cr": 2.32, "Ni1": -0.11, "Ni2": -0.24, "Ni3": -0.21}, "spin_polarisation_at_fermi_level_percent": 82, "list_of_orders": [{"order": "parallel spins", "energy_meV_per_magnetic_atom": 0}, {"order": "spins opposed in none of the Cr–Cr pairs at 3.52 Å and 1/3 at 7.04 Å", "energy_meV_per_magnetic_atom": 11.1}, {"order": "spins opposed in 1/4 of the Cr–Cr pairs at 3.52 Å and 1/3 at 7.04 Å", "energy_meV_per_magnetic_atom": 36}, {"order": "spins opposed in all of the Cr–Cr pairs at 3.52 Å and none at 7.04 Å", "energy_meV_per_magnetic_atom": 75}]}, "structure": {"cell": {"a": 3.524, "c": 7.034}, "sites": [["Cr", "1a", 0, 0, 0], ["Ni", "1c", 0.5, 0.5, 0], ["Ni", "1d", 0.5, 0.5, 0.5], ["Ni", "4i", 0, 0.5, 0.2484], ["Al", "1b", 0, 0, 0.5]], "relaxed_in": "r²SCAN", "starting_structure": "a calculated one from the Alexandria database"}, "ground_state": {"method": "r²SCAN", "program": "dft", "energy_above_hull_meV_per_atom": 13}, "notes_on_the_results": {"notes": ["By their coarse meshes of k-points, the list's energies can be several meV off.", "This is the lowest state found from eight collinear starts. The list's distances and energies, per Cr, are from rougher runs with fewer k-points, on the structure relaxed from parallel spins. With the two compared states relaxed and with the full k-points, the best other state lies 9.6 meV per Cr higher. The list leaves out further states, from +92 up."]}}